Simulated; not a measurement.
{"formula": "Sr2MgSb2", "space_group": "Cmc2_1", "property": "point defect", "of": {"defect": "Mg vacancy"}, "method": {"name": "r²SCAN+rVV10 supercell at one k-point, searched from several starting structures in PBEsol, corrected for its size, and set against HSE06's band edges", "program": "VASP 6.6.1, with our DFT code for the band edges and the permittivity, and pydefect 0.10.1 for the correction"}, "notes": ["Charges from +4 to −2 were calculated, in a supercell of 50 atoms whose images lie 12.2 Å apart. There, at one mean-value k-point, away from Γ, VASP relaxed 32 defect structures with PBEsol, and then, with r²SCAN+rVV10, the best at each charge that the defect held. A relaxation stops, often at its first step in the second functional, once it is predicted to gain under 4 meV more in the first or 8 meV in the second, and that gain is counted. One that runs out of steps may have up to 50 meV left. The size correction (after Kumagai and Oba) uses a static permittivity of 13.9 to 14.4 by axis.", "The remaining notes are on the crystal's structure and ground state.", "Without spin–orbit coupling, a narrow gap in r²SCAN+rVV10 of a compound of Sb, Te, Hg or Tl can be too wide as well as too narrow.", "With spin–orbit coupling a gap in r²SCAN+rVV10 is usually too narrow, so it needn't be nearer the real one than the gap without."], "caution": "Some of these results are doubtful; see the notes after them.", "structure": {"cell": {"a": 4.766, "b": 17.834, "c": 7.938}, "sites": [["Sr", "4a", 0, 0.0293, 0], ["Sr", "4a", 0, 0.2027, 0.3264], ["Mg", "4a", 0, 0.4051, 0.1545], ["Sb", "4a", 0, 0.1713, 0.7423], ["Sb", "4a", 0, 0.4364, 0.7891]], "relaxed_in": "r²SCAN+rVV10", "starting_structure": "a calculated one, made by putting other elements into a structure from the Materials Project or the Crystallography Open Database and relaxing it with the learned potential PET-OMat"}, "values": {"host_band_gap_eV": 1.36, "stable_charges": [1, 0, -1, -2], "transition_levels": [{"charges": "+1/0", "above_valence_band_eV": 0.03, "below_conduction_band_eV": 1.34}, {"charges": "0/-1", "above_valence_band_eV": 0.07, "below_conduction_band_eV": 1.3, "kind": "probably a shallow acceptor"}, {"charges": "-1/-2", "above_valence_band_eV": 0.3, "below_conduction_band_eV": 1.06}], "formation_energy_with_fermi_level_at_valence_band_top_eV": {"+3": 2.1, "+2": 2.15, "+1": 2.1, "0": 2.12, "-1": 2.19, "-2": 2.49}, "formation_energy_with_fermi_level_in_mid_gap_eV": 1.13, "growth_for_these_energies": {"favours_the_defect": "most", "chemical_potentials_from_elements_at_0_K_eV": {"Mg": -0.9}, "in_equilibrium_with": ["solid SrMg₂Sb₂ from the Materials Project", "solid Sr₅Sb₄ (structure by analogy)"]}, "opposite_growth": {"chemical_potentials_from_elements_at_0_K_eV": {"Mg": 0.0}, "in_equilibrium_with": ["elemental Mg"], "adds_to_formation_energy_eV": 0.9}, "unpaired_electrons": {"+1": 1, "0": null, "-1": 1, "-2": 0}}, "ground_state": {"method": "r²SCAN+rVV10", "program": "our DFT code", "energy_above_hull_meV_per_atom": 0, "magnetic_order": "none"}, "notes_on_the_results": {"notes": ["Aligned by the mean electrostatic potential, HSE06's valence-band top lies 0.17 eV below r²SCAN+rVV10's, and its conduction-band bottom 0.05 eV above r²SCAN+rVV10's, whose gap is 1.15 eV with the supercell's settings. These values leave out spin–orbit coupling, which narrows the ground state's gap by 0.16 eV. Unless it is said below, a deep level stays put while those edges move, so its depth changes by that edge's shift.", "At a charge of 0 and −1 the hole has a wide orbital made of the band's own states, so that hole's energy is counted from the valence-band top, and moves with it from r²SCAN to HSE06.", "At a charge of −2, its 4 nearest Sb (at first 2.83 to 3.02 Å away) move about 0.1 Å outwards. At a charge of −1, with one unpaired electron, its 4 nearest Sb (at first 2.83 to 3.02 Å away) move about 0.1 Å outwards. At a charge of 0, its 4 nearest Sb (at first 2.83 to 3.02 Å away) move by up to 0.2 Å outwards and 0.1 Å inwards. At a charge of +1, with one unpaired electron and 66% of the atoms' spin on two Sb, one Sb atom nearby moves 1.5 Å towards the site, and then has 1 Sb at 3.08 Å, 1 Mg at 3.16 Å and 4 Sr at 3.38 to 3.54 Å.", "At a charge of +2 it or the atoms near it can rearrange, but the best such structure that was found misses being stable by 0.05 eV where it comes nearest: one Sb atom nearby moves 2.1 Å towards the site, and then has 2 Sb at 2.95 to 3.04 Å and 2 Sr at 3.31 to 3.40 Å.", "The following capture's numbers are only for information, and aren't settled, since a carrier has a wide orbital, which so small a cell confines. At a charge of −1 the defect can capture an electron from the conduction-band bottom, which frees 1.06 eV. The atoms then move, by 1.2 amu^½ Å in mass-weighted distance, and give 0.09 eV to phonons, so the emission peaks at 0.97 eV. Of that relaxation, 0.07 eV is the correction for the cell's size, mostly for the ions' polarisation beyond it. The motion and its forces are only those within the cell. They relax too little within the cell for the phonons' energy to be told from noise, but by a classical estimate the band is 0.16 eV wide at half its height at 300 K. As it came, that energy is 17 meV, for a Huang–Rhys factor of 5.4, which is only for information. The two states' parabolas cross 2.6 eV up, which is the classical barrier to capture without light. Any error in HSE06's gap passes into these energies.", "At a charge of 0 or above, the vacancy's holes can bond the anions around it in many ways. So further starting structures brought those anions together, or moved one towards the empty site. The most promising new structures, if any, were also relaxed in r²SCAN+rVV10, and count where it finds them clearly lower. A still lower one isn't ruled out. The spin isn't settled, since with two unpaired electrons the charge of 0 lies only about 0.12 eV higher than with none.", "These numbers aren't settled, and are only for information. With the Fermi level at the valence-band top, the formation energy came out at 2.24 eV at a charge of +4.", "With the Fermi level less than 0.12 eV below the conduction-band bottom its energy is below zero, so it would form until it had pushed the Fermi level back.", "The level (0/−1) is probably shallow, since nearly all of its depth is the correction for the cell's size. The level (+1/0) lies so near the valence-band top that the charge +1 may not be stable. The charges 0 and −1 are stable by 0.12 eV at most, which is within this method's error, so they may not all be stable. Each charge's spin was chosen at a k-point that splits degenerate levels, and in PBEsol unless another came close there, so a higher one may be the true one. Only the nearest neighbours are listed, so longer bonds may be left out."], "on_the_method": {"known_error": "This sort of defect wasn't checked systematically, but donors' levels deeper than 0.1 eV were 0.4 eV from measured ones on average, and anion vacancies' 0.6 eV; formation energies were 0.5 eV off for Schottky and Frenkel pairs, nearly all in halides, and a like calculation of neutral oxygen vacancies was 0.8 eV off."}}, "run_times": {"this_property": ["Our DFT code, r²SCAN single point, 2 runs (10 atoms): 13 s (36 k-points) and 25 s (144 k-points) on 4 vCPUs (AMD EPYC).", "Our DFT code, r²SCAN single point with band energies, 3 runs (10 atoms, 36 k-points): from 17 s (bands at 11 k-points) to 43 s (bands at 62 k-points) on 4 vCPUs (AMD EPYC), summing to 80 s.", "Our DFT code, HSE06 single point with band energies (10 atoms, 48 k-points, bands at 2 k-points): 97 s on 16 vCPUs (Intel Xeon).", "Our DFT code, r²SCAN single point with band energies (10 atoms, 72 k-points, bands at 4 k-points): 14 s on 4 vCPUs (Intel Xeon).", "Our DFT code, r²SCAN DFPT Γ-point phonons, permittivity and Born charges with their ground state (10 atoms, 80 k-points, 270-point k-mesh for the density and further k-points of its own for the field's response): 3.3 min on 16 vCPUs (Intel Xeon).", "pydefect, finite-size charge corrections, 36 runs: 2 to 5 s each on 4 vCPUs, summing to 1.9 min.", "Its runs, timed or not, include those on the perfect crystal, and any on an element, but not those behind its hull of competing phases."]}}